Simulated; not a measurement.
{"formula": "Ba2MgZrS5", "space_group": "Cmc2_1", "property": "electric field gradients and quadrupole couplings", "method": {"name": "r²SCAN+rVV10", "program": "dft", "known_error": "In our tests on 74 crystals, 83 quadrupole couplings of various elements lay typically 10% from the measured ones, and within 25% four times in five, though small ones can be far off."}, "notes": ["The gradients are for atoms at rest. Vzz is the tensor's principal value of largest size. A coupling is the size of eQVzz/h, for the isotope's tabulated quadrupole moment Q (Stone, IAEA, INDC(NDS)-0833, 2021). A site's number counts its element's sites in the structure's order.", "The remaining notes are on the crystal's structure and ground state.", "The gap in r²SCAN+rVV10 is typically 20 to 30% too narrow, by our tests."], "structure": {"cell": {"a": 4.024, "b": 17.643, "c": 12.822}, "sites": [["Ba", "4a", 0, 0.1071, 0], ["Ba", "4a", 0, 0.1303, 0.378], ["Mg", "4a", 0, 0.4456, 0.2342], ["Zr", "4a", 0, 0.212, 0.6677], ["S", "4a", 0, 0.0644, 0.6317], ["S", "4a", 0, 0.283, 0.0366], ["S", "4a", 0, 0.3073, 0.3023], ["S", "4a", 0, 0.3515, 0.684], ["S", "4a", 0, 0.498, 0.9012]], "relaxed_in": "r²SCAN+rVV10", "starting_structure": "a calculated one from the Alexandria database"}, "values": {"sites": {"Ba1": {"Vzz_1e21_V_per_m2": -12.6, "asymmetry": 0.42, "isotope": "137Ba", "quadrupole_coupling_size_MHz": 72.1, "highest_NQR_line_MHz": 37.1}, "Ba2": {"Vzz_1e21_V_per_m2": -4.39, "asymmetry": 0.72, "isotope": "137Ba", "quadrupole_coupling_size_MHz": 25.1, "highest_NQR_line_MHz": 13.6}, "Mg": {"Vzz_1e21_V_per_m2": 2.42, "asymmetry": 0.42, "Vzz_axis": "towards a neighbouring S", "isotope": "25Mg", "quadrupole_coupling_size_MHz": 11.7, "highest_NQR_line_MHz": 3.39}, "Zr": {"Vzz_1e21_V_per_m2": -8.14, "asymmetry": 0.54, "isotope": "91Zr", "quadrupole_coupling_size_MHz": 34.7, "highest_NQR_line_MHz": 9.88}, "S1": {"Vzz_1e21_V_per_m2": 1.26, "asymmetry": 0.15, "isotope": "33S", "quadrupole_coupling_size_MHz": 2.12, "highest_NQR_line_MHz": 1.06}, "S2": {"Vzz_1e21_V_per_m2": -4.55, "asymmetry": 0.76, "isotope": "33S", "quadrupole_coupling_size_MHz": 7.63, "highest_NQR_line_MHz": 4.17}, "S3": {"Vzz_1e21_V_per_m2": 3.0, "asymmetry": 0.59, "isotope": "33S", "quadrupole_coupling_size_MHz": 5.04, "highest_NQR_line_MHz": 2.66}, "S4": {"Vzz_1e21_V_per_m2": 1.65, "asymmetry": 0.21, "isotope": "33S", "quadrupole_coupling_size_MHz": 2.76, "highest_NQR_line_MHz": 1.39}, "S5": {"Vzz_1e21_V_per_m2": 2.31, "asymmetry": 0.53, "isotope": "33S", "quadrupole_coupling_size_MHz": 3.88, "highest_NQR_line_MHz": 2.03}}}, "ground_state": {"method": "r²SCAN+rVV10", "program": "dft", "energy_above_hull_meV_per_atom": 39, "magnetic_order": "none"}, "run_times": {"this_property": ["r²SCAN+rVV10 single point with electric field gradients (18 atoms, 120 k-points): 15 s on 16 vCPUs (AMD EPYC)."]}}